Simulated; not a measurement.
{"material": "amorphous SiO₂/largely crystalline HfO₂ with an oxide layer of 75% Tb and 25% Ti", "family": "dipole layers between amorphous silica and largely crystalline hafnia", "design": {"dopant": "Ti", "codopant": "Tb", "share": 75}, "added_cations_1e14_per_cm2": {"Tb": 5.44, "Ti": 1.81}, "method": "Learned potentials made this structure. NEP89 quenched the two films, and PET-MAD relaxed them, and then, with every mass set to 25 u, melted the middle of the stack at 5000 K, held it at 3200 K for 4.5 ps, cooled it to 1400 K in 9 ps and then to 100 K, and relaxed it. r²SCAN in our DFT code at 500 eV (PAW, Γ point, dipole correction) then relaxed it for up to 12 steps, towards 0.12 eV/Å. Atoms tagged 0 stayed where the potentials put them, and those tagged 2 moved as one body. The undoped stacks' and crystalline oxides' values were calculated beforehand in our DFT code, with the same PAW files. A threshold shift is the vacuum step of a blank, which is the same stack with a layer of HfO₂, less this stack's. The learned potential is poor for open 4f shells, so it melted Y in place of Tb, and only the DFT relaxation tells the two apart. There Tb is trivalent, with its 4f electrons held in the core, so their levels are left out of the gap.", "check_against_measurements": "This method missed its check: for six elements, differences between mean shifts were 0.32 V off, where 0.25 was allowed and predicting no change gives 0.44. That supports a large change's direction, and not its size. The other quantities are unchecked. No measured shift was compared for Tb. Measured with Ti alone, in other stacks: about +0.25 V for 1 nm of its oxide (Maeng et al., Applied Physics Letters 96, 082905, 2010).", "limits": "There is no silicon channel, gate metal or fixed charge, and the layer was put at the interface by hand. The potentials have no explicit long-range electrostatics. PET-MAD's energies favour large dipoles more than r²SCAN's do, so it probably exaggerates differences between layers. The slab's free faces can set its gap. The melt's height is fixed by an assumed volume for each oxide, which the added thickness mostly repeats.", "note": "This is one small glass. Its step scatters from glass to glass by 0.6 to 1.2 V, depending on the layer, so only the mean of many is a prediction. A state's shares are as our DFT code divides it among the atoms, and another division would give other shares.", "caution": "Some of these results are doubtful; see the notes after them.", "zero_of_the_shifts": "The blank only adds HfO₂ to HfO₂, which should shift nothing, yet its vacuum step lies 0.26 ± 0.05 V from that of the stack with no layer, for an unknown cause. So the zero of these shifts is unsure by about that much, and those from the blank were mostly more negative than the measured ones. This layer's mean shift is negative from the blank and positive from the stack with no layer, so the calculation doesn't show which way it moves a threshold.", "threshold_shift_of_all_cells_V": {"mean": -0.257, "standard_error": 0.068, "cells": 128, "mean_from_the_stack_with_no_layer": 0.008}, "r2SCAN": {"vacuum_step_hafnia_less_silica_eV": -1.663, "slab_gap_eV": 3.13, "highest_filled_state_shares": {"Si": 0.0, "O": 0.96, "Hf": 0.03, "Ti": 0.0, "Tb": 0.01}, "lowest_empty_state_shares": {"Si": 0.02, "O": 0.21, "Hf": 0.0, "Ti": 0.77, "Tb": 0.0}, "threshold_shift_V": -0.642, "largest_force_left_eV_per_angstrom": 0.093, "dopants": {"Tb": {"effective_coordination_number": 5.76, "oxygen_bond_angstrom": 2.306, "share_of_its_oxygens_on_Si": 0.27, "share_of_its_oxygens_on_Hf": 0.69}, "Ti": {"effective_coordination_number": 3.81, "oxygen_bond_angstrom": 1.82, "share_of_its_oxygens_on_Si": 0.62, "share_of_its_oxygens_on_Hf": 0.12}}, "Si_O_Si_bridges": 42, "oxygens_on_one_Si": 12, "O_O_bonds": 0}, "structure_from_the_learned_potentials": {"cell_angstrom": [10.5, 10.5, 29.0], "elements": "Si O Si Si Si O O Si O O Si O O O O O Si O Si O O O O Si O Si Si O O O O Si O O O Si Si Si O O O Si Si Si Si O Si O O O O O O Si O O Si O O O O O O O O O Si O O Si O O Hf Hf O O O O Hf O Hf O O O O O O O Hf O O O O Hf Hf O O O Hf Hf O O Hf Hf O O O Hf O O O O O O O Hf Hf O Hf O O O O O O O O Hf O Hf O Hf Hf O O Hf O Hf O Hf O Hf Hf O Ti O Tb Tb O O O Tb Tb O O O O O O O Ti O Tb Tb O", "tags": "000101000001100001110101011000110100001110110110101011000011010011101011212221211122111211212222122122212211221122212211112211121211211221221111111111111111111111111", "positions_angstrom": [[4.517, 4.554, 6.082], [3.075, 4.313, 6.776], [4.161, 9.939, 6.099], [7.045, 7.41, 13.515], [8.043, 7.101, 6.165], [4.178, 0.483, 10.13], [4.951, 3.144, 5.426], [3.866, 0.668, 8.58], [1.1, 3.578, 8.442], [8.564, 9.489, 8.531], [5.426, 1.963, 6.443], [9.042, 9.751, 11.197], [9.709, 10.398, 13.797], [9.339, 2.092, 8.17], [1.422, 2.11, 6.335], [8.844, 5.83, 5.568], [1.598, 0.598, 6.916], [6.766, 0.268, 19.427], [4.062, 0.819, 11.689], [7.812, 5.01, 10.896], [9.036, 8.365, 6.227], [3.728, 6.551, 13.104], [6.899, 2.22, 7.008], [9.244, 4.516, 11.521], [2.257, 0.732, 8.394], [6.969, 6.364, 10.718], [8.944, 8.726, 9.917], [7.51, 6.721, 7.662], [4.508, 1.939, 7.797], [8.569, 0.456, 6.274], [2.014, 6.626, 10.924], [0.501, 7.163, 11.204], [5.689, 4.797, 7.189], [4.651, 6.412, 15.685], [2.621, 10.382, 5.88], [6.006, 6.187, 7.961], [9.541, 4.578, 6.284], [8.461, 1.982, 6.789], [4.732, 4.411, 11.716], [5.823, 6.117, 9.576], [10.35, 7.882, 9.873], [9.264, 9.726, 7.063], [5.167, 3.263, 12.778], [3.464, 6.83, 14.668], [1.624, 3.633, 6.889], [6.404, 6.759, 12.194], [9.544, 9.247, 12.677], [5.227, 0.574, 5.628], [7.249, 6.407, 14.783], [0.638, 4.596, 6.025], [3.856, 2.965, 13.776], [5.017, 7.252, 7.241], [0.376, 8.311, 12.388], [4.648, 9.52, 14.025], [9.304, 4.631, 7.918], [4.519, 5.859, 5.091], [5.155, 7.275, 5.614], [0.322, 10.137, 7.108], [7.784, 7.668, 10.253], [4.227, 9.919, 12.521], [6.736, 7.377, 5.23], [2.146, 6.077, 15.101], [4.384, 8.617, 5.193], [4.37, 9.854, 7.739], [2.054, 4.156, 12.347], [9.871, 3.55, 10.371], [2.359, 2.757, 13.134], [8.979, 3.137, 5.767], [3.502, 8.553, 14.798], [10.008, 3.449, 8.803], [2.627, 1.517, 12.087], [2.563, 0.388, 16.323], [3.679, 2.913, 22.389], [1.583, 3.893, 19.343], [8.922, 1.502, 21.903], [3.681, 1.541, 23.863], [1.932, 4.031, 22.086], [0.878, 8.38, 16.268], [0.18, 2.916, 22.384], [7.157, 2.851, 20.304], [5.356, 2.098, 19.593], [3.406, 2.673, 20.263], [5.428, 1.502, 21.903], [3.677, 6.801, 23.834], [0.342, 0.158, 20.394], [2.162, 9.381, 18.824], [6.97, 8.09, 20.21], [1.934, 9.288, 22.075], [5.762, 5.763, 19.939], [10.404, 1.352, 16.218], [7.18, 4.361, 23.907], [2.873, 5.403, 19.621], [3.676, 4.359, 23.909], [0.183, 8.171, 22.355], [5.428, 5.509, 23.472], [8.928, 4.028, 22.092], [5.709, 1.683, 17.568], [3.685, 9.597, 23.893], [8.932, 0.246, 23.48], [2.12, 7.325, 19.666], [5.427, 4.029, 22.097], [0.182, 4.361, 23.901], [7.182, 8.168, 22.359], [1.802, 2.178, 16.417], [0.179, 6.801, 23.827], [5.425, 6.756, 21.881], [4.81, 9.104, 17.52], [5.364, 9.211, 19.446], [5.437, 9.286, 22.078], [1.932, 6.761, 21.876], [10.497, 3.077, 20.298], [8.849, 1.817, 18.562], [7.177, 1.543, 23.864], [0.184, 9.598, 23.893], [0.181, 1.542, 23.854], [9.021, 0.395, 19.974], [3.684, 8.168, 22.356], [7.177, 6.801, 23.835], [5.41, 2.172, 15.488], [5.183, 4.113, 18.99], [7.826, 4.19, 17.461], [9.73, 4.594, 15.528], [8.924, 6.757, 21.877], [7.186, 9.598, 23.898], [7.677, 5.454, 19.876], [1.701, 1.95, 18.477], [9.017, 9.597, 18.465], [1.931, 5.509, 23.465], [0.275, 7.847, 20.237], [7.177, 2.915, 22.39], [10.361, 5.236, 18.882], [7.493, 0.759, 17.408], [8.929, 5.509, 23.467], [1.319, 2.506, 14.326], [2.484, 6.998, 17.701], [5.434, 0.247, 23.482], [1.935, 1.504, 21.901], [8.747, 3.82, 19.263], [8.932, 9.286, 22.075], [1.935, 0.247, 23.479], [3.91, 8.0, 20.291], [2.181, 0.688, 19.911], [2.705, 9.044, 16.943], [3.832, 3.074, 16.347], [3.165, 5.466, 11.808], [4.978, 0.354, 14.84], [8.92, 7.278, 19.345], [6.306, 7.814, 16.451], [6.232, 3.38, 13.975], [7.586, 9.592, 16.311], [8.76, 6.78, 17.025], [3.878, 5.113, 17.359], [0.642, 6.096, 16.607], [8.425, 8.188, 13.26], [4.205, 0.297, 19.829], [5.302, 1.83, 11.998], [5.943, 8.506, 14.102], [5.598, 6.685, 18.254], [7.508, 1.848, 15.699], [9.135, 3.651, 12.836], [8.226, 5.276, 16.101], [1.734, 4.193, 17.33], [9.406, 2.332, 14.463], [9.832, 9.749, 16.034], [10.114, 5.888, 11.662]]}, "structure_after_r2SCAN": {"cell_angstrom": [10.5, 10.5, 29.0], "elements": "Si O Si Si Si O O Si O O Si O O O O O Si O Si O O O O Si O Si Si O O O O Si O O O Si Si Si O O O Si Si Si Si O Si O O O O O O Si O O Si O O O O O O O O O Si O O Si O O Hf Hf O O O O Hf O Hf O O O O O O O Hf O O O O Hf Hf O O O Hf Hf O O Hf Hf O O O Hf O O O O O O O Hf Hf O Hf O O O O O O O O Hf O Hf O Hf Hf O O Hf O Hf O Hf O Hf Hf O Ti O Tb Tb O O O Tb Tb O O O O O O O Ti O Tb Tb O", "tags": "000101000001100001110101011000110100001110110110101011000011010011101011212221211122111211212222122122212211221122212211112211121211211221221111111111111111111111111", "positions_angstrom": [[4.517, 4.554, 6.082], [3.075, 4.313, 6.776], [4.161, 9.939, 6.099], [6.882, 7.508, 13.508], [8.043, 7.101, 6.165], [4.161, 0.548, 10.139], [4.951, 3.144, 5.426], [3.866, 0.668, 8.58], [1.1, 3.578, 8.442], [8.564, 9.489, 8.531], [5.426, 1.963, 6.443], [8.951, 9.814, 11.21], [9.546, 10.492, 13.81], [9.339, 2.092, 8.17], [1.422, 2.11, 6.335], [8.844, 5.83, 5.568], [1.598, 0.598, 6.916], [6.524, 0.407, 19.44], [3.979, 0.912, 11.687], [7.76, 5.086, 10.878], [9.036, 8.365, 6.227], [3.645, 6.627, 13.139], [6.899, 2.22, 7.008], [9.188, 4.586, 11.497], [2.257, 0.732, 8.394], [6.905, 6.43, 10.717], [8.893, 8.775, 9.941], [7.51, 6.721, 7.662], [4.508, 1.939, 7.797], [8.569, 0.456, 6.274], [1.946, 6.743, 10.972], [0.426, 7.242, 11.257], [5.689, 4.797, 7.189], [4.487, 6.537, 15.72], [2.621, 10.382, 5.88], [6.006, 6.187, 7.961], [9.541, 4.578, 6.284], [8.461, 1.982, 6.789], [4.636, 4.496, 11.728], [5.78, 6.153, 9.565], [10.303, 7.95, 9.916], [9.264, 9.726, 7.063], [5.063, 3.356, 12.792], [3.318, 6.94, 14.684], [1.624, 3.633, 6.889], [6.292, 6.843, 12.17], [9.412, 9.317, 12.704], [5.227, 0.574, 5.628], [7.051, 6.502, 14.771], [0.638, 4.596, 6.025], [3.738, 3.039, 13.778], [5.017, 7.252, 7.241], [0.245, 8.371, 12.454], [4.49, 9.624, 14.035], [9.304, 4.631, 7.918], [4.519, 5.859, 5.091], [5.155, 7.275, 5.614], [0.322, 10.137, 7.108], [7.721, 7.73, 10.259], [4.085, 10.012, 12.525], [6.736, 7.377, 5.23], [1.992, 6.197, 15.105], [4.384, 8.617, 5.193], [4.37, 9.854, 7.739], [1.951, 4.252, 12.35], [9.84, 3.614, 10.364], [2.242, 2.839, 13.124], [8.979, 3.137, 5.767], [3.337, 8.66, 14.801], [10.008, 3.449, 8.803], [2.542, 1.63, 12.045], [2.348, 0.514, 16.352], [3.44, 3.063, 22.397], [1.348, 4.028, 19.342], [8.683, 1.652, 21.911], [3.442, 1.691, 23.871], [1.693, 4.181, 22.094], [0.685, 8.499, 16.27], [-0.059, 3.066, 22.392], [6.919, 2.977, 20.311], [5.12, 2.234, 19.596], [3.157, 2.822, 20.26], [5.188, 1.652, 21.911], [3.438, 6.951, 23.842], [0.113, 0.292, 20.413], [1.944, 9.523, 18.828], [6.736, 8.235, 20.223], [1.695, 9.438, 22.083], [5.518, 5.896, 19.968], [10.208, 1.519, 16.238], [6.94, 4.512, 23.915], [2.624, 5.546, 19.632], [3.437, 4.509, 23.917], [-0.057, 8.321, 22.363], [5.188, 5.659, 23.48], [8.689, 4.178, 22.1], [5.486, 1.822, 17.575], [3.446, 9.747, 23.901], [8.693, 0.396, 23.488], [1.886, 7.477, 19.676], [5.188, 4.179, 22.105], [-0.058, 4.511, 23.91], [6.943, 8.318, 22.367], [1.608, 2.315, 16.419], [-0.06, 6.951, 23.835], [5.186, 6.906, 21.889], [4.608, 9.234, 17.536], [5.132, 9.351, 19.466], [5.198, 9.436, 22.086], [1.692, 6.911, 21.884], [10.266, 3.223, 20.309], [8.61, 1.946, 18.59], [6.938, 1.693, 23.872], [-0.056, 9.749, 23.901], [-0.058, 1.692, 23.862], [8.79, 0.523, 20.009], [3.444, 8.318, 22.364], [6.938, 6.951, 23.843], [5.21, 2.285, 15.497], [4.951, 4.249, 19.013], [7.583, 4.307, 17.464], [9.515, 4.685, 15.527], [8.684, 6.907, 21.885], [6.947, 9.748, 23.906], [7.428, 5.566, 19.902], [1.467, 2.082, 18.478], [8.782, 9.724, 18.5], [1.692, 5.659, 23.473], [0.042, 7.986, 20.245], [6.938, 3.065, 22.398], [10.109, 5.363, 18.863], [7.267, 0.881, 17.438], [8.69, 5.659, 23.476], [1.187, 2.578, 14.302], [2.272, 7.139, 17.719], [5.195, 0.397, 23.49], [1.696, 1.655, 21.909], [8.504, 3.951, 19.266], [8.693, 9.436, 22.084], [1.696, 0.397, 23.487], [3.672, 8.145, 20.304], [1.947, 0.829, 19.916], [2.518, 9.168, 16.954], [3.631, 3.203, 16.344], [3.076, 5.556, 11.831], [4.796, 0.452, 14.868], [8.685, 7.393, 19.345], [6.153, 7.922, 16.481], [6.095, 3.515, 14.014], [7.394, 9.727, 16.327], [8.509, 6.893, 17.002], [3.663, 5.242, 17.375], [0.428, 6.232, 16.582], [8.275, 8.279, 13.287], [3.968, 0.436, 19.85], [5.218, 1.911, 12.038], [5.785, 8.612, 14.088], [5.381, 6.822, 18.292], [7.304, 1.958, 15.721], [9.023, 3.724, 12.803], [8.008, 5.363, 16.083], [1.52, 4.328, 17.332], [9.189, 2.405, 14.447], [9.648, 9.903, 16.071], [10.056, 5.949, 11.687]]}, "notes_on_the_results": {"known_limit": "Where our DFT code holds a lanthanide's 4f shell in the core, it uses pslibrary's PAW files with an added f projector. That projector was set by agreement with VASP, so a repeat in VASP isn't wholly independent. "}, "run_times": ["melt and quench of 2 cells with the learned potential PET-MAD, 64 runs (165 atoms): 2,053 to 5,616 s each on 4 vCPUs (AMD EPYC, Intel Xeon).", "r²SCAN relaxation in our DFT code, 128 runs (165 atoms): 130 to 933 s each on 16 vCPUs (AMD EPYC, Intel Xeon).", "HSE06 single point in our DFT code, 4 runs (165 atoms): 661 to 766 s each on 16 vCPUs (AMD EPYC)."]}